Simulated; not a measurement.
{"formula": "Rb3SrNp2O9", "space_group": "P3m1", "property": "Mössbauer parameters", "of": {"nucleus": "237Np"}, "method": {"name": "r²SCAN", "program": "dft", "known_error": "In our tests its isomer shifts missed 6 measured ones by 6 mm/s on average, of a range of 92."}, "notes": ["The parameters are for atoms at rest. They are calculated with harder PAW data than usual. Velocities are for the γ ray of 59.54 keV. They are calculated without the U, on the structure and in the magnetic order that r²SCAN+U gave. The coupling is eQVzz, for the ground level's tabulated quadrupole moment Q of +3886 mb (Stone, IAEA, INDC(NDS)-0833, 2021). A site's number counts its element's sites in the structure's order.", "The isomer shift is against NpAl₂, from the density at the nucleus by a straight line that is fitted to the measured shifts of 6 sites. So few sites, of which only one is in a metal, make the known error itself unsure. The one of Np(VI) was missed by 16 mm/s when it was left out of the fit. We haven't compared this nucleus's calculated couplings with measured ones.", "Spin–orbit coupling is left out, which can move the gradients at and beside Np. In our tests it moved some heavy elements' by next to nothing, and Bi's in Bi₂Se₃ by over half.", "The gradients are those of the magnetic state, whose order, uneven filling of the orbitals or slight distortion can give a site a gradient or an asymmetry that the structure's symmetry forbids.", "The remaining notes are on the crystal's structure and ground state.", "The ground state's moments on neptunium are the spins alone, without the orbital moments that spin–orbit coupling brings. The real moments on neptunium, and their order, may be quite different, or they may vanish.", "With spin–orbit coupling a gap in r²SCAN+U is usually too narrow, so it needn't be nearer the real one than the gap without.", "r²SCAN+U can choose the wrong magnetic order, or give one to a crystal that really has none.", "With a U, an order of the f orbitals can distort a crystal far more than it really does."], "caution": "The crystal's structure or ground state is in some doubt; see the notes after the results.", "values": {"sites": {"Np1": {"isomer_shift_mm_per_s": -80, "quadrupole_coupling_mm_per_s": null}, "Np2": {"isomer_shift_mm_per_s": -58, "quadrupole_coupling_mm_per_s": null}}, "mean_isomer_shift_mm_per_s": -69}, "structure": {"cell": {"a": 6.197, "c": 7.633}, "sites": [["Rb", "1a", 0, 0, 0], ["Rb", "1b", "1/3", "2/3", 0.3372], ["Rb", "1c", "2/3", "1/3", 0.6547], ["Sr", "1a", 0, 0, 0.4954], ["Np", "1b", "1/3", "2/3", 0.8413], ["Np", "1c", "2/3", "1/3", 0.1568], ["O", "3d", 0.1846, 0.8154, 0.6929], ["O", "3d", 0.4953, 0.5047, 0.9944], ["O", "3d", 0.8169, 0.1831, 0.3043]], "relaxed_in": "r²SCAN+U (U = 1 eV on Np)", "starting_structure": "a calculated one from the Alexandria database"}, "ground_state": {"method": "r²SCAN+U", "program": "dft", "energy_above_hull_meV_per_atom": 60, "magnetic_order": "ferromagnetic", "kind_of_order_is_decided_in_this_method": false}, "notes_on_the_results": {"notes": ["At Np1 the calculation gives a quadrupole coupling eQVzz of +23.66 mm/s, from Vzz = +12.1 along c and η = 0, with Vzz in 10²¹ V/m².", "At Np2 the calculation gives a quadrupole coupling eQVzz of +37.99 mm/s, from Vzz = +19.4 along c and η = 0, with Vzz in 10²¹ V/m².", "No quadrupole coupling is given as a value, since the f shell may be partly filled, and this calculation can't be relied on for which of its orbitals are filled.", "No hyperfine field is given, since at Np it usually comes mostly from the 5f electrons' orbital moment, which needs spin–orbit coupling.", "The remaining notes are on the crystal's structure and ground state.", "The crystal's relaxation began in space group P-3m1 with 15 atoms in the primitive cell, and didn't keep that symmetry.", "The magnetic order is undecided, since the lowest states are too close to rank with confidence.", "The electrons with a U may settle in several states, and this is the lowest that a search found in this cell."]}, "run_times": {"this_property": ["r²SCAN single point, 2 runs (15 atoms, spin-polarised): 49 s (36 k-points) and 2.5 min (144 k-points) on 4 vCPUs (Intel Xeon).", "r²SCAN single point with electric field gradients (15 atoms, 144 k-points, spin-polarised, 800 eV cutoff): 5.6 min on 4 vCPUs (Intel Xeon).", "Together these used 35 vCPU-minutes."]}}